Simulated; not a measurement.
{"formula": "InTaO4", "space_group": "P2/c", "property": "the elastic constants, and the bulk, shear and Young's moduli, in a hybrid", "method": {"name": "small strains in a hybrid, starting from the crystal as relaxed in B3LYP", "program": "dft", "run_in": "B3LYP", "as_run": ["The DFT code strained the relaxed crystal in B3LYP. Its stresses are corrected for a coarse k-mesh by runs of r²SCAN."], "in_general": "The crystal is strained slightly along each independent direction, in the hybrid that relaxed it and its own magnetic order. Each cell's atoms are relaxed on a coarse k-mesh, and r²SCAN's change of stress on a fine one corrects for that, except in a magnetic or correlated insulator, or where a strain nearly closes r²SCAN's gap. The moduli are Hill's means at 0 K. The DFT code relaxes the crystal and each strained cell's atoms, and gives the stresses. Our own scripts combine them and fit the constants."}, "notes": ["The DFT code strained the relaxed crystal in B3LYP. Its stresses are corrected for a coarse k-mesh by runs of r²SCAN."], "values": {"bulk_modulus_in_GPa": 182, "shear_modulus_in_GPa": 75, "Young's_modulus_in_GPa": 198}, "structure": {"cell": {"a": 4.868, "b": 5.86, "c": 5.214, "beta": 91.31}, "sites": [["In", "2e", 0, 0.1755, 0.25], ["Ta", "2f", 0.5, 0.6715, 0.25], ["O", "4g", 0.2399, 0.1237, 0.6002], ["O", "4g", 0.2877, 0.3948, 0.0644]], "relaxed_in": "B3LYP", "starting_structure": "a measured one from the Crystallography Open Database"}, "notes_on_the_results": {"notes": ["Elastic constants in GPa (atoms relaxed under strains of about 1%, x along a and y in the plane of a and b): C₁₁ = 263, C₁₂ = 145, C₁₃ = 148, C₂₂ = 256, C₂₃ = 117, C₃₃ = 309, C₄₄ = 81.2, C₅₅ = 96.2, C₆₆ = 66.5, C₁₅ = 6.2, C₂₅ = −1.5, C₃₅ = 17.8, C₄₆ = −7.2.", "A polycrystal, by Hill's mean: bulk modulus 182 GPa, shear modulus 75.0 GPa, Young's modulus 198 GPa, Poisson's ratio 0.32.", "Held at the hybrid's lattice and not its own, and with its atoms relaxed, r²SCAN gives a bulk modulus of 173 GPa and a shear modulus of 73.0 GPa."]}, "run_times": {"this_calculation": ["r²SCAN relaxation in a fixed cell for the elastic constants, 9 runs (12 atoms, 120 k-points): from 9 s to 29 s (both of those: 5 steps) on 16 vCPUs, summing to 2.7 min.", "B3LYP relaxation in a fixed cell for the elastic constants, 8 runs (12 atoms, 24 k-points): from 10 s (3 steps) to 24 s (4 steps) on 16 vCPUs, summing to 2.1 min.", "r²SCAN single point for the elastic constants, 16 runs (12 atoms): from 4 s (24 k-points) to 11 s (120 k-points) on 4 vCPUs, summing to 1.8 min.", "Together these used 85 vCPU-minutes."]}}